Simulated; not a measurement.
{"step": "CH2CC* → CHCC* + H*", "face": "θ-CuAl₂(001)", "about": "Part of a network of reactions for the thermal atomic layer deposition of CuAl2 on itself. The slab was cut from the crystal at rev-vdW-DF2's lattice (a = 6.044, c = 4.870 Å), and is 7.1 Å thick, with its lowest 55% of atoms held and Al outermost. In rev-vdW-DF2 it had the lowest surface energy of 29 endings of 9 low-index faces that aren't polar, each in its smallest cell, at chemical potentials midway between those of the film's equilibria with its two neighbouring solids. In rev-vdW-DF2's tests of this slab with Cl, CO and an adatom, a finer k-mesh than the energies' moved an energy of adsorption by up to 0.07 eV (5.8%), a wider cell (where the site was the same) by 0.02 eV (1.8%), and more held layers by 0.10 eV (8.0%), where the percentages are of those energies' mean size. The film is taken to be this form of the crystal, though it may grow in another, or be amorphous.", "method": "Plane-wave PAW DFT in our DFT code. rev-vdW-DF2 made the structures and vibrations, from starts that learned potentials proposed, and r²SCAN+rVV10, optB88-vdW and RPBE are single points on those structures. optB88-vdW is close kin to rev-vdW-DF2, so their agreement shows little, and RPBE has no dispersion, so it binds large fragments too weakly. A star marks what is adsorbed. Each fragment is alone in its cell on a clean face, where a film that grows is crowded and rough. Energies are electronic, with no zero-point energy unless they say so. The slab is Al64Cu24, with its lowest 48 atoms held, in a cell of 1.46 nm² by 22.5 Å, with a dipole correction. Its k-mesh is 3×3 for structures and 3×3 for energies, which are extrapolated from a Gaussian smearing of 0.2 eV. Each energy had a search for lower electronic states. rev-vdW-DF2's also tested for a magnet, and the other methods have spin only where it found one. Wavenumbers are with the slab held still, so by the reduced mass the stretch of a bond to one of its atoms is too low, by up to about half where that atom is much the lighter. Reactants and products are each at their lowest found, and apart, from runs that aren't among those timed here. Atoms count as bonded within 1.22 times the sum of their covalent radii plus 0.1 Å, and hollows of different stacking aren't told apart.", "search": "The learned potential PET-MAD began 18 scans and 40 guesses with the bonds half made, and refined the lowest, which it also tried at 24 other places. Another learned potential climbed from 32 copies of the lowest tops. DFT tried 4 of the lowest paths, and a lower one may exist. Moves between sites and conformers are taken to be faster than the step. One calculator jumped between all these structures, which is the likely cause of any warning on its trajectory's energy.", "known_errors": ["Against 15 barriers of small molecules on Ru, Rh, Ir and NiAl, derived from measurements (three are those of functionals that match molecular beams, one of them RPBE), the mean absolute error was 0.41 eV (46% of the mean size) in rev-vdW-DF2, 0.50 (55%) in r²SCAN+rVV10, 0.35 (39%) in optB88-vdW and 0.16 (18%) in RPBE. On average rev-vdW-DF2 put the 7 from the gas 0.56 eV (77%) too low, the 5 splittings on the surface 0.29 eV (31%) too low and the 3 recombinations 0.28 eV (22%) too high. In rev-vdW-DF2, 29 differences between them of over 0.2 eV (0.87 on average) were 58% off, and 86% had the right sign. So rev-vdW-DF2 missed our pass mark (0.2 eV and 25%, with differences under 50% off and 85% right in sign). RPBE met it. Trends between faces are barely tested. No measured case had a halogen, a precursor or a large ligand, or was on Mo or a silicide.", "A random 162 steps were searched again on PET-MAD alone, about three times as hard and from another seed. In rev-vdW-DF2 its top was over 0.1 eV lower (about 14% of a typical barrier) in 24, and that much higher in 11. Only 10 of the lower ones were converged saddles that lead to the products, and those were at most 0.5 eV lower.", "As a test of the program alone, VASP made r²SCAN+rVV10 single points on the same structures for 1099 steps of smaller fragments without spin. Its barriers differed from our DFT code's by a mean 0.004 eV (0.6% of their mean size), and by at most 0.03."], "outcome": "The top is a saddle that was converged on DFT's forces, with a negative curvature along its mode. DFT relaxations from its two sides gave the structures before and after it. Those could stop at 0.05 eV/Å, so either may be a shelf and no true minimum.", "top_above_the_reactants_eV": {"rev-vdW-DF2": 1.55, "r²SCAN+rVV10": 1.59, "optB88-vdW": 1.63, "RPBE": 1.52, "range": "0.11 eV, 7% of their mean size (0.08 eV without RPBE)"}, "reaction_energy_eV": {"rev-vdW-DF2": 0.61, "r²SCAN+rVV10": 0.6, "optB88-vdW": 0.54, "RPBE": 0.56, "range": "0.07 eV, 12% of their mean size (0.07 eV without RPBE)", "signs": "agree"}, "rates": {"about": "By transition-state theory, at kT/h over the highest in free energy of the top and the two sides, with no tunnelling, diffusion or count of equivalent paths. Where two fragments meet, a constant is per site, and is to be multiplied by both coverages. The adsorbate's atoms vibrate harmonically on a rigid slab, with imaginary modes and those under 50 cm⁻¹ raised to that, which understates the entropy of what is loosely bound.", "°C": [200, 300, 400], "forward": {"rev-vdW-DF2_zero_point_change_to_the_top_eV": -0.21, "rev-vdW-DF2_prefactor_over_the_top_at_300_°C_per_s": "1.9e+13", "log10_rate_constant_per_s": {"rev-vdW-DF2": [-1.1, 1.5, 3.4], "r²SCAN+rVV10": [-1.5, 1.2, 3.1], "optB88-vdW": [-1.9, 0.8, 2.8], "RPBE": [-0.7, 1.8, 3.6], "range": [1.2, 1.0, 0.8], "range_without_RPBE": [0.8, 0.7, 0.6]}}, "backward": {"rev-vdW-DF2_zero_point_change_to_the_top_eV": -0.08, "rev-vdW-DF2_prefactor_over_the_top_at_300_°C_per_s": "9.7e+12", "log10_rate_constant_per_s": {"rev-vdW-DF2": [3.8, 5.5, 6.6], "r²SCAN+rVV10": [3.2, 5.0, 6.2], "optB88-vdW": [2.2, 4.2, 5.5], "RPBE": [3.6, 5.3, 6.5], "range": [1.6, 1.3, 1.1], "range_without_RPBE": [1.6, 1.3, 1.1]}}}, "in_rev-vdW-DF2": {"apart": {"CH2CC*": "C to 2 Al; C to 1 Al (×2)", "CHCC*": "C to 2 Al (×2)", "H*": "H to 1 Al"}, "along_the_path": {"before": {"eV_against_the_top_on_the_structures_mesh": -1.32, "parting_C3–H5_Å": 1.1, "bonded": "C to 3 Al; C to 1 Al"}, "top": {"eV_against_the_top_on_the_structures_mesh": 0.0, "parting_C3–H5_Å": 1.6, "bonded": "C to 3 Al; C to 1 Al (×2); H to 1 Al"}, "after": {"eV_against_the_top_on_the_structures_mesh": -0.9, "parting_C3–H5_Å": 3.29, "bonded": "C to 3 Al; C to 1 Al; H to 1 Al"}}, "at_the_top": {"bonds_to_the_slab_Å": {"C1–Al(s)": [2.07, 2.07, 2.08], "C2–Al(s)": [2.44], "C3–Al(s)": [2.07], "H5–Al(s)": [1.94]}, "own_bonds_Å": {"C1–C2": 1.33, "C2–C3": 1.33, "C3–H4": 1.09}, "bader_charge_e": -2.65, "bader_charges_e": {"C1": -1.47, "C2": -0.42, "C3": -0.47, "H4": 0.08, "H5": -0.38}, "work_function_eV": {"clean": 4.06, "with_it": 4.07}, "largest_move_of_a_slab_atom_Å": 0.75, "wavenumbers_cm-1": "1295i 171 228 315 347 381 433 543 571 760 832 1014 1138 1664 3090", "structure_Å": "C1 0.00 0.00 1.27; C2 -0.99 -0.67 1.86; C3 -1.99 -1.50 2.11; H4 -2.17 -2.02 3.06; H5 -3.52 -1.31 1.64; Al(s) 0.88 -1.43 0.06; Al(s) 1.32 1.36 0.43; Al(s) -1.40 0.80 -0.04; Al(s) -2.34 -2.36 0.25; Al(s) -5.04 -1.39 0.44"}}, "doubts": ["Some of these results are doubtful; see the notes after them."], "notes_on_the_results": {"doubts": ["CH2CC* moves an atom of the slab by 0.77 Å, so it doesn't simply lie on the face as that was cut.", "CHCC* moves an atom of the slab by 0.84 Å, so it doesn't simply lie on the face as that was cut."]}, "run_times": ["a search for a fragment's poses with the learned potential PET-MAD (93 atoms): 523 s on 16 vCPUs (AMD EPYC).", "a search for a step's saddles with the learned potential PET-MAD (93 atoms): 1,306 s on 16 vCPUs (AMD EPYC).", "rev-vdW-DF2 search for a saddle and its ends in our DFT code, with the learned potential PET-MAD choosing the steps, 2 runs (93 atoms): 696 to 1,331 s each on 16 vCPUs (AMD EPYC).", "rev-vdW-DF2 relaxation of a slab in our DFT code (88 atoms): 45 s on 16 vCPUs (AMD EPYC).", "rev-vdW-DF2 single point on a slab in our DFT code, with a search for lower electronic states, 3 runs (88 to 93 atoms): 23 to 336 s each on 16 vCPUs (AMD EPYC).", "r²SCAN+rVV10 single point on a slab in our DFT code, with a search for lower electronic states, 2 runs (88 to 93 atoms): 96 to 162 s each on 16 vCPUs (AMD EPYC).", "optB88-vdW single point on a slab in our DFT code, with a search for lower electronic states, 2 runs (88 to 93 atoms): 29 to 75 s each on 16 vCPUs (AMD EPYC).", "RPBE single point on a slab in our DFT code, with a search for lower electronic states, 2 runs (88 to 93 atoms): 28 to 57 s each on 16 vCPUs (AMD EPYC).", "searches for saddles and their ends with a learned potential, and not DFT (93 atoms): 15 s on one shared H100.", "rev-vdW-DF2 force constants of an adsorbate by finite differences in our DFT code (93 atoms): 934 s on 16 vCPUs (AMD EPYC)."]}